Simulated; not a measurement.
{"formula": "Cs3Sr2F7", "space_group": "I4/mmm", "property": "relaxed structure and formation energy", "method": {"name": "r²SCAN", "program": "dft", "known_error": "On oxides and halides in our tests, it missed measured formation enthalpies by 0.07 eV per atom and volumes by 1% on average. Its competing phases and elements may have used any of our builds. Put on one zero, their energies agreed within 0.13 meV per atom in nine of ten, but about one magnetic run in fifty ended in another state."}, "notes": ["A learned potential took the relaxation's first steps, and DFT finished it. No distortion of lower symmetry was looked for, except any that an order of spins or orbitals brings, so the crystal may be unstable against one.", "The hull is built from a list of measured and predicted phases of these elements, in the same method. Most of those were relaxed by a learned potential and then loosely by DFT, which in a few left the potential's cell as it was.", "A label such as Cs1 counts that element's sites, in the structure's order.", "The formation energy is relative to bcc Cs, fcc Sr (ferromagnetic in r²SCAN, unlike the real metal; the moments lower that metal by about 8 meV per Sr atom) and F₂ molecules.", "Our list of phases has no other structure of this formula, so none was compared.", "The gap of a halide in r²SCAN is typically 25 to 35% too narrow, by our tests."], "structure": {"cell": {"a": 4.751, "c": 24.389}, "sites": [["Cs", "2a", 0, 0, 0], ["Cs", "4e", 0, 0, 0.1869], ["Sr", "4e", 0, 0, 0.4018], ["F", "2b", 0, 0, 0.5], ["F", "4e", 0, 0, 0.3039], ["F", "8g", 0, 0.5, 0.0964]], "relaxed_in": "r²SCAN", "before_relaxation": {"source": "a calculated one, made by putting other elements into a structure from the Materials Project or the Crystallography Open Database and relaxing it with the learned potential PET-OMat", "space_group": "I4/mmm", "cell": {"a": 4.816, "c": 24.802}, "sites": [["Cs", "2a", 0, 0, 0], ["Cs", "4e", 0, 0, 0.1879], ["Sr", "4e", 0, 0, 0.4019], ["F", "2b", 0, 0, 0.5], ["F", "4e", 0, 0, 0.3044], ["F", "8g", 0, 0.5, 0.0969]]}}, "values": {"formation_energy_eV_per_atom": -3.53, "energy_above_hull_meV_per_atom": 18, "cohesive_energy_eV_per_atom": 4.51, "band_gap_eV": 6.68, "gap_is_direct": false, "least_direct_gap_eV": 6.69, "density_g_per_cm3": 4.27, "volume_Å3_per_atom": 22.93, "magnetic_order": "none", "dimensions_of_bonding": 3, "is_polar": false, "nearest_neighbours_Å": {"Sr–F": 2.38, "Cs–F": 2.85}, "neighbours": {"Cs1": "12 F (8 at 3.34 and 4 at 3.36 Å) [CsF₁₂ cuboctahedron]", "Cs2": "9 F (1 at 2.85, 4 at 3.24 and 4 at 3.37 Å)", "Sr": "6 F (4 at 2.38 and 2 at 2.39 Å) [SrF₆ octahedron]", "F1": "2 Sr at 2.39 Å (180° apart) and 4 Cs at 3.36 Å", "F2": "1 Sr at 2.39 Å and 5 Cs (1 at 2.85 and 4 at 3.37 Å)", "F3": "2 Sr at 2.38 Å (178° apart) and 4 Cs (2 at 3.24 and 2 at 3.34 Å)"}, "shortest_distances_of_other_pairs_Å": {"Cs–Sr": 4.0}, "lowest_mixture_of_other_formulas": [{"formula": "CsF", "space_group": "Fm-3m", "share_of_atoms": 0.5, "formation_energy_eV_per_atom": -2.856, "structure_is_from": "the Materials Project"}, {"formula": "SrF2", "space_group": "Fm-3m", "share_of_atoms": 0.5, "formation_energy_eV_per_atom": -4.24, "structure_is_from": "the Materials Project"}], "energy_above_that_mixture_meV_per_atom": 18}, "notes_on_the_results": {"notes": ["Through its 6 F, Sr shares corners with 5 Sr (Sr–F–Sr 178 to 180°). That count leaves out Cs.", "The relaxed crystal is itself among the listed phases, one from Alexandria.", "No moments survive from a start with parallel spins.", "The band gap is indirect, from the zone-boundary point k = (0.5, 0, 0.5) to Γ. The least direct gap lies at Γ. Here k is in the reciprocal axes of the conventional cell."]}, "run_times": {"relaxation_and_ground_state": ["The learned potential PET-MAD, first guess at the structure, which DFT may not use (12 atoms): 10 s on 4 vCPUs (Intel Xeon).", "r²SCAN single point, 2 runs (12 atoms): 8 s (49 k-points, spin-polarised) and 9 s (128 k-points) on 4 vCPUs (AMD EPYC).", "r²SCAN relaxation (12 atoms, 49 k-points, 4 steps): 8 s on 4 vCPUs (AMD EPYC).", "r²SCAN single point with band energies, 2 runs (12 atoms, 49 k-points): 7 s (bands at 14 k-points) and 13 s (bands at 50 k-points) on 4 vCPUs.", "Together these used 3.7 vCPU-minutes."]}}